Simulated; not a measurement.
{"formula": "CaCuRhF6", "space_group": "P4_2nm", "property": "large polarons", "method": {"name": "r²SCAN, by Fröhlich's model and Feynman's solution of it, from the band masses, the Born charges and the vibrations at Γ", "program": "dft", "known_error": "In our tests on six simple semiconductors and halides, the electrons' coupling lay within 20% of the value that follows from measurements in five (listed by Devreese, arXiv:cond-mat/0004497) and was half of it in CuCl (whose measured phonon we took from memory), and holes, edges of d or f bands and compounds of Pb, Bi or Po weren't tested."}, "notes": ["Masses are in electron masses, at the polar phonons' energy from each band edge, and α is the Fröhlich coupling. The model leaves out short-range forces, which can trap a carrier whatever its α.", "The remaining notes are on the crystal's structure and ground state.", "r²SCAN puts Cu's and Ag's filled d levels too high, so such a compound's gap is typically 1 to 2 eV too narrow, and can close."], "caution": "Some of these results are doubtful; see the notes after them.", "values": {"electron_frohlich_coupling": 1.6, "electron_polaron_binding_meV": 67, "electron_polaron_mass_m_e": 4.0, "hole_frohlich_coupling": 4.25, "hole_polaron_binding_meV": null, "hole_polaron_mass_m_e": null, "mean_longitudinal_polar_phonon_meV": 40}, "structure": {"cell": {"a": 4.928, "c": 9.941}, "sites": [["Ca", "2a", 0, 0, 0], ["Cu", "2a", 0, 0, 0.3288], ["Rh", "2a", 0, 0, 0.6678], ["F", "4c", 0.1813, 0.1813, 0.5086], ["F", "4c", 0.1981, 0.1981, 0.8174], ["F", "4c", 0.21, 0.21, 0.1728]], "relaxed_in": "r²SCAN", "starting_structure": "a calculated one from the Alexandria database"}, "ground_state": {"method": "r²SCAN", "program": "dft", "energy_above_hull_meV_per_atom": 128, "magnetic_order": "none"}, "notes_on_the_results": {"notes": ["ε∞ is 6.77 and ε₀ is 10.4, and 1/ε∞ − 1/ε₀, as a mean over directions, is 0.0524. The longitudinal polar modes that screen most lie between 20 and 64 meV. One mean stands for them only roughly.", "Electrons, at A: the conductivity mass is 2.9, and α uses ⟨√m⟩² = 2.5. Summed over the polar modes, α is 1.60, and with a mean phonon of 41 meV the length √(ħ/2mω) is 6.1 Å. The polaron is bound by 66.5 meV, and its mass is 4.0. By direction and band, the masses run from about 1.6 to 4.9 or more, so one mass stands for them only roughly.", "Holes, at A: the conductivity mass is 29, and α uses ⟨√m⟩² = 18. Summed over the polar modes, α is 4.25, and with a mean phonon of 40 meV the length √(ħ/2mω) is 2.3 Å. The polaron is bound by 182 meV, and its mass is 84. By direction and band, the masses run from about 7.3 to 30 or more, so one mass stands for them only roughly. The polaron's binding and mass count as no value, and α is rough, since the length is too short for a model that treats the crystal as a continuum. Many carriers would lie further from the edge than the band was followed, so the conductivity mass and the polaron's mass are rough.", "Each band within 0.12 eV of an edge is calculated out to 0.4 Å⁻¹ from it, and interpolated smoothly between the calculated directions. The conductivity mass is from the carriers' mean squared speed in those bands, by Boltzmann's weights. Their kT is set to two fifths of the phonons' energy, so that a parabolic band's current would be carried at that energy.", "For the coupling and the range of masses, a band is taken as a parabola in each direction, which understates α and the polaron's mass where it flattens further out. Where it doesn't reach the phonons' energy, the parabola is fitted where it comes nearest to that, and is rough. In the coupling, a split-off band counts by its Boltzmann factor at 300 K, or is left out if it's over 0.04 eV away and flat in some direction. A polaron's mass is the conductivity mass times the factor that Feynman's whole solution gives for the ellipsoid that best fits its band.", "With so narrow a calculated gap, ε∞ and a light band's mass can be far off, and the polarons' values with them."]}, "run_times": {"this_property": ["r²SCAN DFPT Γ-point phonons, permittivity and Born charges with their ground state (18 atoms, 192 k-points, further k-points of its own for the field's response): 4.8 min on 16 vCPUs (Intel Xeon).", "r²SCAN single point with band energies (18 atoms, 100 k-points, bands at 49 k-points): 12 s on 16 vCPUs (Intel Xeon).", "Together these used 80 vCPU-minutes."]}}